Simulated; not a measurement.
{"step": "a step that breaks As103–H264 and forms As105–H264, which the search gave in place of As• + HF → As–F + H", "site": "a dangling bond on As, backed by two Ga and one In", "place": "1.0 Å into the In₀.₅Ga₀.₅As from interface 1, the upper (110) face of In₀.₅Ga₀.₅As under Al₂O₃", "stack": "Al₂O₃ on In₀.₅Ga₀.₅As(110)", "model": "The clean cell has 262 atoms and is 11.8 × 12.5 Å in the plane. It repeats 18 Å of In₀.₅Ga₀.₅As and 12 Å of amorphous Al₂O₃, with no vacuum. The cell is a periodic stack of 18 Å of In₀.₅Ga₀.₅As(110), at its own r²SCAN lattice in the plane, and 12 Å of amorphous Al₂O₃, of about 3.2 g/cm³. The alloy is ordered, with In and Ga in alternate (110) planes, and Ga in the outer ones. The channel's two faces have 8 Ga–O, 4 As–Al, 2 Ga–H and 2 As–H bonds. The film has just enough oxygen to close every shell. The learned potentials NEP89 and PET-MAD melted the film and cooled it over about 110 ps, with restraints that kept the faces' chosen bonds, the layers and a small dipole, and kept it from crystallising. It was chosen from several such quenches for a clean gap and a weak field in the channel, in r²SCAN. r²SCAN made and undid 12 defects in it, to let it settle, and relaxed its atoms and its period. A real interface has many local structures, and this is only one model. Its faces' As was allowed to bond to the film's metal but not to O, which sets a large dipole. Six As and two Ga atoms there are threefold. In HSE06 the film's bands, and probably its defects' levels with them, lie 1.5 eV lower against the channel than on a cation-terminated (001) face, and the barrier for electrons is 1.2 eV in place of 2.8. Measured barriers are nearer the latter.", "method": "Plane-wave PAW DFT in our DFT code, with waves that fade out about a cutoff of 510 eV and end at 561, the one k-point (¼, ¼, ¼) and 0.01 eV of Gaussian smearing. A model of springs sketched routes for this step, with its possible partners and the sides from which they meet. PET-MAD and another learned potential followed those, and proposed 4 routes. The meta-GGA r²SCAN took a single point at each one's top, and relaxed the ends of each, with all atoms free in a fixed lattice. It ran a climbing-image nudged elastic band of five inner images on 1 of them. That path dipped under an end, so it was run again from the dip. The screened hybrid HSE06 then relaxed that route's ends and band again. The values in the double range-separated hybrid HISS and the long-range corrected hybrid LC-ωPBE are single points on HSE06's structures. The values in r²SCAN+rVV10 and the GGA RPBE are single points on r²SCAN's structures. The periodic images of each stage's fitted dipole are removed by this study's own model of layered dielectrics. Every functional's start, top and end were solved with a search for lower electronic states. This is one step at one site of one model, and another mechanism can be lower. The energies have no vibrations, tunnelling or temperature.", "known_errors": "Against 10 measured activation energies of H₂'s reaction with dangling bonds and of the H's loss, with zero-point terms, HSE06 was 0.35 eV off on average (16% of their size). That missed our marks, but beat predicting no change between like cases. The others' mean misses were: HISS 0.36 eV (17%), r²SCAN 0.39 eV (18%). At the Si and Ge of a channel, its barriers counted from H₂ in the gas were on average 0.33 eV too low (21%), and its energies to free an H atom 0.48 eV too high (18%). Some of the measured barriers count from H₂ dissolved in the oxide, which could move that first error by 0.1 eV (6%) either way. Those are all in Si, SiGe, SiC or SiO₂, and no other material's, passivant's or step's energy was checked. In 162 cases drawn at random, a wider search from another seed found a top over 0.1 eV lower in r²SCAN for 11, by up to 1.05 eV (65% of its barrier). In 124 cases, VASP's r²SCAN barrier on the same structures differed by 0.01 eV on average (0.9%). A site alone was relaxed once from the clean stack's structure, with no search for lower forms. ", "notes": ["The path was begun for the named step, so a more direct one between these ends can be much lower.", "In HSE06 and r²SCAN the step between the relaxed ends differs from its name, as F263–H264 is parted at both ends and As103–F263 is parted at both ends.", "In HSE06 and r²SCAN the H that is given off ends bonded to As105, and not as a free atom.", "In HSE06, HISS, LC-ωPBE, r²SCAN, r²SCAN+rVV10 and RPBE the start has spin or a change of bonds elsewhere in the stack. Its energy then depends on this thin cell, so no barrier or reaction energy uses it."], "conventions": "The reaction energy is the end's less the start's. Each is this route's own local minimum, with the reactants or the products side by side, and their lowest form can lie well under it. Atoms keep their numbers in the clean stack, but for added ones and the site's own H, which follow those, and z runs across the layers. Each near atom is given in one periodic image, so a bond may cross the cell's edge. An IAO charge is an atom's charge in our DFT code's intrinsic atomic orbitals.", "bonds_in_HSE06": {"broken": ["As103–H264"], "formed": ["As105–H264"]}, "reverse_barrier_eV": {"HSE06": 2.23, "HISS": 2.42, "LC-ωPBE": 2.48, "r²SCAN": 2.22, "r²SCAN+rVV10": 2.19, "RPBE": 2.03}, "eV over the neutral dangling bond alone and HF in the gas": {"top": {"r²SCAN": 0.43, "r²SCAN+rVV10": 0.25, "RPBE": 1.23}, "end": {"r²SCAN": -1.79, "r²SCAN+rVV10": -1.94, "RPBE": -0.8}}, "paths": {"HSE06": {"distance_along_it_angstrom": [0.0, 1.35, 2.72, 4.04, 5.24, 6.42, 7.71], "uncorrected_energy_eV": [0.0, 0.35, 2.03, 2.14, 0.41, -0.02, -0.08], "lengths_angstrom": {"As103–F263": [3.34, 3.32, 3.06, 3.03, 3.15, 3.24, 3.2], "As103–H264": [1.49, 2.4, 3.09, 3.62, 4.17, 4.26], "As105–H264": [4.36, 3.81, 2.89, 2.02, 1.52], "F263–H264": [2.52, 1.94, 0.97, 1.13, 2.56, 3.62, 4.04]}}, "r²SCAN": {"distance_along_it_angstrom": [0.0, 1.25, 2.54, 3.9, 5.14, 6.34, 7.55], "uncorrected_energy_eV": [0.0, 0.24, 1.93, 2.13, 0.42, -0.01, -0.08], "lengths_angstrom": {"As103–F263": [3.33, 3.4, 3.02, 3.03, 3.15, 3.22, 3.18], "As103–H264": [1.49, 2.15, 3.06, 3.58, 4.12, 4.25], "As105–H264": [4.37, 3.85, 3.06, 2.11, 1.52], "F263–H264": [2.53, 2.09, 1.02, 1.09, 2.56, 3.62, 4.06]}}}, "hydrogen's_vibrations_in_r²SCAN": {"moving_atoms_with_all_others_held": ["H264"], "harmonic_modes_per_cm": {"start": [475, 577, 2289], "top": [823, 958, 1012], "end": [537, 569, 2223]}, "note": "The top's unstable mode needs atoms that are held here, so it isn't among these, and the top's zero-point term keeps a mode too many.", "zero_point_energy_to_add_eV": {"barrier": {"H": -0.034, "D": -0.024}, "reverse_barrier": {"H": -0.033, "D": -0.024}, "reaction_energy": {"H": -0.001, "D": -0.001}}}, "rates": {"about": "Estimates as (kT/h) exp(−barrier/kT), with any zero-point term above, and with no entropy or tunnelling. They are for atoms that already lie as at that end, so the supply of a reactant isn't in them. A barrier under 0.15 eV has none, nor has a path with no top between its ends, or an end that is held or that lies over a dip. The isotope ratio is from the harmonic partition functions of the modes above. An error of 0.1 eV is a factor of 18 at 125 °C, and of 6 at 400 °C.", "reverse at 125 °C": {"log10_per_second": {"HSE06": -14.9, "HISS": -17.3, "LC-ωPBE": -18.1, "r²SCAN": -14.8, "r²SCAN+rVV10": -14.4, "RPBE": -12.4}, "spread_in_decades": 5.7}, "reverse at 400 °C": {"log10_per_second": {"HSE06": -3.3, "HISS": -4.7, "LC-ωPBE": -5.2, "r²SCAN": -3.2, "r²SCAN+rVV10": -3.0, "RPBE": -1.8}, "spread_in_decades": 3.4, "rate_over_that_with_D_for_every_moving_H": 1.2}}, "electrons_in_HSE06": {"gap of In₀.₅Ga₀.₅As, eV": 0.52, "start": {"iao_charges": {"F263": -0.57, "H264": 0.01, "As103": -0.05}, "hirshfeld_spins": {"As105": 0.68}}, "top": {"iao_charges": {"F263": -0.43, "H264": 0.33, "As103": -0.08}, "hirshfeld_spins": {"As103": 0.66}, "localised orbitals over the valence edge of In₀.₅Ga₀.₅As": [{"eV": 0.61, "spin": "down", "filling": 0.0, "largest_shares": {"As103": 0.54}}]}, "end": {"iao_charges": {"F263": -0.57, "H264": 0.02, "As103": -0.06}, "hirshfeld_spins": {"As103": 0.66}, "localised orbitals over the valence edge of In₀.₅Ga₀.₅As": [{"eV": 0.6, "spin": "down", "filling": 0.0, "largest_shares": {"As103": 0.54}}]}}, "ends_in_HSE06": {"start": [{"atom": "F263", "bonds_angstrom": {"Al250": 1.744}}, {"atom": "H264", "bonds_angstrom": {"As103": 1.496}}, {"atom": "As103", "bonds_angstrom": {"H264": 1.496, "Ga107": 2.451, "Ga104": 2.636, "In91": 2.662}, "bond_angles_degrees": [96.0, 98.2, 106.2, 109.8, 111.9, 129.8]}], "end": [{"atom": "F263", "bonds_angstrom": {"Al250": 1.74}}, {"atom": "H264", "bonds_angstrom": {"As105": 1.505}}, {"atom": "As103", "bonds_angstrom": {"Ga107": 2.445, "Ga104": 2.615, "In91": 2.66}, "bond_angles_degrees": [104.6, 109.1, 129.5]}]}, "near_atoms_in_HSE06_angstrom": {"start": {"H264": [-0.68, 2.21, -0.74], "F263": [0.38, 1.35, 1.37], "As105": [0.27, -1.91, -1.8], "Ga104": [1.99, 0.08, -1.44], "O199": [0.3, -1.3, 2.31], "O246": [-1.93, 0.47, 1.89], "Al125": [-1.43, -1.16, 2.0], "Al250": [-1.16, 2.11, 1.65], "As103": [0.26, 2.02, -1.9], "O185": [-2.52, 2.21, 0.39], "O217": [-1.44, -2.65, 1.15], "O113": [3.22, 1.1, -0.36], "Al147": [3.46, 0.09, 1.15], "Al173": [1.25, -0.3, 3.36], "Al168": [0.42, -3.06, 1.95], "O211": [-0.38, 3.77, 1.65], "O176": [3.27, 1.84, 1.93], "O254": [1.08, 1.39, 3.89], "O115": [2.32, 3.79, 0.02], "O262": [0.38, -4.33, 0.81], "O237": [-2.07, 2.73, 3.13], "Al243": [1.3, 4.27, 1.41], "Al160": [2.51, 2.43, 3.42], "In91": [-1.59, 2.24], "Ga107": [4.19, -1.8]}, "top, those over 0.1 Å from the start": {"H264": [0.0, 0.0, 0.0], "F263": [0.11, 0.91, 0.66], "As105": [0.24, -1.44, -1.39], "Ga104": [1.91, 0.39, -1.77], "O246": [-1.94, 0.39, 1.96], "Al125": [-1.45, -1.25, 2.04], "Al250": [-1.24, 2.0, 1.57], "As103": [0.24, 2.31, -2.03], "O185": [-2.55, 2.09, 0.33], "O217": [-1.42, -2.75, 1.22], "O113": [3.17, 1.02, -0.45], "Al147": [3.42, 0.01, 1.1], "Al173": [1.29, -0.43, 3.41], "O211": [-0.27, 3.51, 1.65], "O176": [3.17, 1.77, 1.85], "O254": [1.01, 1.31, 3.77], "Al243": [1.35, 4.19, 1.37], "In91": [-1.68, 2.44, -3.82], "Ga107": [1.41, 4.42, -1.86]}, "end, those over 0.1 Å from the start": {"H264": [-0.56, -2.0, -0.64]}}, "other_routes_in_r²SCAN": ["Its start relaxed to the end's bonds, or most of the way.", "Both its ends relaxed to the same bonds.", "Its end relaxed to quite another structure."], "run_times": ["r²SCAN relaxation in our DFT code (262 atoms): 150 s on 16 vCPUs (AMD EPYC).", "r²SCAN single point with a search for lower states in our DFT code, 2 runs (261 to 262 atoms): 126 to 461 s each on 32 vCPUs (AMD EPYC, Intel Xeon).", "sketches of the reaction's routes from a model of springs: 6 s on 2 vCPUs (AMD EPYC).", "searches for saddles and their ends with a learned potential, and not DFT (263 atoms): 108 s on one shared H100.", "r²SCAN single point in our DFT code, 4 runs (263 atoms): 101 to 169 s each on 32 vCPUs (AMD EPYC, AMD EPYC 9755, Intel Xeon).", "r²SCAN relaxation of a reaction's end in our DFT code, 12 runs (261 to 263 atoms): 227 to 1,201 s each on 32 vCPUs (AMD EPYC, AMD EPYC 9755, Intel Xeon).", "search of the reaction's routes with the learned potential PET-MAD (263 atoms): 1,619 s on 16 vCPUs (AMD EPYC).", "r²SCAN elastic band in our DFT code (263 atoms): 4,316 s on 32 vCPUs (Intel Xeon).", "r²SCAN elastic band in our DFT code (263 atoms): 165 s on one H100.", "r²SCAN single point with a search for lower states in our DFT code, 4 runs (262 to 263 atoms): 16 to 20 s each on one H100.", "r²SCAN relaxation of a reaction's end in our DFT code (262 atoms): 21 s on one H100.", "HSE06 relaxation in our DFT code (262 atoms): 30 s on one H200.", "HSE06 single point with a search for lower states in our DFT code (262 atoms): 59 s on one H200.", "HSE06 relaxation of a reaction's end in our DFT code, 3 runs (262 to 263 atoms): 28 to 62 s each on one H100.", "HSE06 elastic band in our DFT code (263 atoms): 411 s on one H100.", "HSE06 single point with a search for lower states in our DFT code, 5 runs (261 to 263 atoms): 55 to 62 s each on one H100.", "HSE06 relaxation of a reaction's end in our DFT code (261 atoms): 3,355 s on 32 vCPUs (AMD EPYC 9755).", "HISS single point with a search for lower states in our DFT code, 6 runs (261 to 263 atoms): 74 to 85 s each on one H100.", "RPBE single point with a search for lower states in our DFT code, 4 runs (262 to 263 atoms): 14 to 18 s each on one H100.", "RPBE single point with a search for lower states in our DFT code, 2 runs (261 to 262 atoms): 272 to 350 s each on 32 vCPUs (Intel Xeon).", "r²SCAN+rVV10 single point with a search for lower states in our DFT code, 4 runs (262 to 263 atoms): 16 to 20 s each on one H100.", "r²SCAN+rVV10 single point with a search for lower states in our DFT code, 2 runs (261 to 262 atoms): 356 to 371 s each on 32 vCPUs (AMD EPYC 9755, Intel Xeon).", "LC-ωPBE single point with a search for lower states in our DFT code, 6 runs (261 to 263 atoms): 123 to 171 s each on one H100.", "r²SCAN displacements of hydrogen in our DFT code, 3 runs (263 atoms): 289 to 948 s each on 32 vCPUs (AMD EPYC, Intel Xeon)."]}